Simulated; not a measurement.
{"formula": "Cs2UO2Br4", "space_group": "P2_1/c", "property": "band gap", "method": {"name": "HSE06, without phonons or spin–orbit coupling, but for the values that name the coupling", "program": "dft"}, "notes": ["The change that spin–orbit coupling makes to the gap is from HSE06 made self-consistent with it.", "Coordinates of k are in the reciprocal axes of the conventional cell."], "values": {"band_gap_eV": 3.45, "gap_type": "direct", "valence_top_at": "zone-boundary point k = (0.5, 0, 0)", "conduction_bottom_at": "zone-boundary point k = (0.5, 0, 0)", "least_direct_gap_eV": 3.45, "band_gap_with_spin_orbit_eV": 3.11, "least_direct_gap_with_spin_orbit_eV": 3.11}, "structure": {"cell": {"a": 6.372, "b": 9.68, "c": 9.862, "beta": 104.24}, "sites": [["Cs", "4e", 0.3258, 0.1186, 0.6628], ["U", "2a", 0, 0, 0], ["O", "4e", 0.2134, 0.1002, 0.963], ["Br", "4e", 0.1571, 0.0602, 0.2869], ["Br", "4e", 0.2576, 0.7404, 0.5279]], "relaxed_in": "r²SCAN+rVV10", "starting_structure": "a measured one from the Crystallography Open Database"}, "ground_state": {"method": "r²SCAN+rVV10", "program": "dft", "energy_above_hull_meV_per_atom": 0, "band_gap_eV": 2.15, "band_gap_with_spin_orbit_eV": 1.95, "magnetic_order": "none"}, "notes_on_the_results": {"notes": ["The conduction bands are as low at the zone-boundary point k = (0, 0.5, 0.5), to within 0.01 eV.", "A uranyl group also absorbs light from about 2.5 eV (Skrodzki et al., 2018, Sci. Rep. 8, 11629), by an excitation within the group, which a band gap leaves out."]}, "run_times": {"this_property": ["HSE06 single point with band energies (18 atoms, 20 k-points, bands at 6 k-points): 3.0 min on 32 vCPUs (AMD EPYC).", "HSE06 single point with band energies (18 atoms, 6 k-points, bands at 2 k-points): 2.5 min on 16 vCPUs (AMD EPYC).", "HSE06+SOC single point with band energies (18 atoms, 6 k-points, bands at 2 k-points): 7.6 min on 32 vCPUs (AMD EPYC).", "Together these used 6.3 vCPU-hours."]}}